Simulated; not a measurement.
{"formula": "FeRh5Cu2", "space_group": "I4/mmm", "property": "Bader charges", "method": {"name": "r²SCAN, with Bader's analysis of the density", "program": "our DFT code", "known_error": "In our tests on over 100 crystals, our DFT code's and VASP's mean charges of an element differed by 0.01 e in the median, and by about 0.3 e at most, in perchlorates, where our DFT code's match a calculation with all the electrons."}, "notes": ["Sites are numbered by element in the order of the structure's list, and are given only where an element's atoms differ by 0.05 e or more.", "A Bader charge is not an oxidation state: in a salt it's usually smaller, and in an alloy it also counts how the atoms share the space.", "Our own script averages the atoms' charges, and gives any maximum of the density on a bond between two like atoms of a non-metal or metalloid to those atoms.", "Electrons between the atoms, as in an electride, count as an atom's unless the density has a maximum there.", "The remaining notes are on the crystal's structure and ground state.", "r²SCAN puts the magnetic metals Cr, Fe and Co too low in energy beside many of their compounds, so one that has been made can seem unstable, most of all where that element is among its competing phases.", "r²SCAN can give a metal moments that are too large, or that the real one lacks, and can choose the wrong order."], "structure": {"cell": {"a": 3.785, "c": 14.622}, "sites": [["Fe", "2a", 0, 0, 0], ["Rh", "2b", 0, 0, 0.5], ["Rh", "8g", 0, 0.5, 0.1256], ["Cu", "4e", 0, 0, 0.2501]], "relaxed_in": "r²SCAN", "starting_structure": "a calculated one from the Alexandria database"}, "values": {"mean_charges_e": {"Fe": 0.79, "Rh": -0.23, "Cu": 0.18}, "charges_of_unlike_sites_e": {"Rh1": -0.18, "Rh2": -0.24}, "mean_basin_volumes_Å3": {"Fe": 9.6, "Rh": 14.7, "Cu": 10.9}}, "ground_state": {"method": "r²SCAN", "program": "our DFT code", "energy_above_hull_meV_per_atom": 59, "magnetic_order": "antiferromagnetic"}, "run_times": {"this_property": ["Our DFT code, r²SCAN single point with Bader charges (16 atoms, 540 k-points, spin-polarised): 51 s on 16 vCPUs (AMD EPYC)."]}}